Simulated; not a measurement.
{"formula": "CrMn2As3", "space_group": "P2/m", "property": "band gap", "method": {"name": "HSE06, without phonons or spin–orbit coupling", "program": "dft", "known_error": "In our tests HSE06 closed several narrow gaps, of up to 0.3 eV, and an optical one of 0.75 eV. A zero can also be false where the real crystal has a lower symmetry."}, "notes": ["The run keeps the crystal's symmetry, so it could miss a gap that needs orbitals or charges to order.", "The remaining notes are on the crystal's structure and ground state.", "r²SCAN puts the magnetic metals Cr, Fe and Co too low in energy beside many of their compounds, so one that has been made can seem unstable, most of all where that element is among its competing phases.", "r²SCAN can give a metal moments that are too large, or that the real one lacks, and can choose the wrong order.", "r²SCAN's large moments on Mn made several metals' volumes over 5% too large in our tests."], "caution": "The crystal's structure or ground state is in some doubt; see the notes after the results.", "structure": {"cell": {"a": 5.839, "b": 3.711, "c": 19.254, "beta": 90.11}, "sites": [["Cr", "1a", 0, 0, 0], ["Cr", "1d", 0.5, 0, 0], ["Cr", "2m", 0.0006, 0, 0.3328], ["Mn", "1f", 0, 0.5, 0.5], ["Mn", "1h", 0.5, 0.5, 0.5], ["Mn", "2m", 0.4993, 0, 0.6672], ["Mn", "2n", 0.0002, 0.5, 0.1648], ["Mn", "2n", 0.4998, 0.5, 0.1664], ["As", "2m", 0.2445, 0, 0.5562], ["As", "2m", 0.2457, 0, 0.222], ["As", "2m", 0.2499, 0, 0.89], ["As", "2n", 0.2467, 0.5, 0.7227], ["As", "2n", 0.2483, 0.5, 0.3882], ["As", "2n", 0.2511, 0.5, 0.0545]], "relaxed_in": "r²SCAN", "starting_structure": "a calculated one from the Materials Project"}, "values": {"band_gap_eV": 0.0}, "ground_state": {"method": "r²SCAN", "program": "dft", "energy_above_hull_meV_per_atom": 10, "band_gap_eV": 0.0, "magnetic_order": "ferromagnetic"}, "notes_on_the_results": {"notes": ["Neither spin has a gap at the Fermi level in HSE06.", "The remaining notes are on the crystal's structure and ground state.", "The crystal's relaxation moved far from the starting structure.", "The crystal's relaxation began in space group Pm with 24 atoms in the primitive cell, and ended within 0.03 Å of the higher symmetry of space group P2/m."]}, "run_times": {"this_property": ["HSE06 single point with band energies (24 atoms, 42 k-points, bands at 12 k-points, spin-polarised): 3.7 min on 32 vCPUs (Intel Xeon).", "HSE06 single point (24 atoms, 42 k-points, spin-polarised): 2.0 min on 32 vCPUs (Intel Xeon).", "Together these used 3.0 vCPU-hours."]}}